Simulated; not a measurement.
{"formula": "Tl4HgF4", "space_group": "I4/m", "property": "orbital make-up of the electronic states", "method": {"name": "r²SCAN+rVV10, with Löwdin's projections of the states", "program": "our DFT code", "known_error": "In our tests on 61 crystals, our DFT code and VASP agreed within 0.05 eV on a centre and 1 point on a share nine times in ten, but another choice of orbitals often changes a share by 10 to 60% of itself, and typically moves a centre by 0.1 eV, or by 0.3 for an early metal's d and 0.7 for a metal's p."}, "notes": ["Our DFT code projects the states on free atoms' orbitals, made orthogonal by Löwdin's method, and our own script averages over energy, so counts and shares are approximate.", "A shell's centre is the mean energy of the middle 80% of its filled states, over all its element's atoms, and its marks are the means around their 10% and 90% points. Its count includes its share of the bonds, so a formally empty shell has one too.", "What a shell has below the lowest energy that is counted, as in the 2s bands of N, O and F, is left out, so its count can be short.", "Energies are from the valence-band top, and states are counted down to −12 eV, or −17 for Tl 6s and Hg 5d. A shell may have gaps between its marks, so its centre is a mean and needn't be a level. Weight in a distant band can pull a mark far out, and the centre too.", "The shares of the highest filled and the lowest empty state are means over any states that are degenerate with them. Those within 0.3 eV can differ, since a flatter band nearby can outweigh that state.", "These states are calculated without spin–orbit coupling, which would split Hg 5d and Tl 6p.", "The remaining notes are on the crystal's structure and ground state.", "Without spin–orbit coupling, the gap in r²SCAN+rVV10 of a halide of Tl or Pb is typically about 10% too narrow.", "With spin–orbit coupling a gap in r²SCAN+rVV10 is usually too narrow, so it needn't be nearer the real one than the gap without."], "caution": "Some of these results are doubtful; see the notes after them.", "values": {"filled_shells": {"Tl 6s": {"electrons_per_atom": 1.7, "centre_eV": -3.16, "lower_mark_eV": -5.7, "upper_mark_eV": -0.6}, "Tl 6p": {"electrons_per_atom": 0.7, "centre_eV": -3.27, "lower_mark_eV": -5.4, "upper_mark_eV": -1.0}, "Hg 5d": {"electrons_per_atom": 10.0, "centre_eV": -4.93, "lower_mark_eV": -5.2, "upper_mark_eV": -4.7}, "F 2p": {"electrons_per_atom": 5.6, "centre_eV": -3.27, "lower_mark_eV": -5.2, "upper_mark_eV": -1.5}}, "shares_within_0.3_eV_of_the_valence_band_top_percent": {"Tl 6s": 31, "F 2p": 18, "Tl 6p": 3, "the rest": 48}, "shares_within_0.3_eV_of_the_conduction_band_bottom_percent": {"Tl 6p": 78, "F 2p": 5, "Tl 6s": 5, "the rest": 12}, "shares_of_the_highest_filled_state_percent": {"Tl 6s": 35, "F 2p": 20, "Tl 6p": 1, "the rest": 44}, "shares_of_the_lowest_empty_state_percent": {"Tl 6p": 80, "F 2p": 4, "Tl 6s": 3, "the rest": 12}}, "structure": {"cell": {"a": 8.8, "c": 5.115}, "sites": [["Tl", "8h", 0.2124, 0.4043, 0], ["Hg", "2a", 0, 0, 0], ["F", "8h", 0.0641, 0.6459, 0]], "relaxed_in": "r²SCAN+rVV10", "starting_structure": "a calculated one from the Alexandria database"}, "ground_state": {"method": "r²SCAN+rVV10", "program": "our DFT code", "energy_above_hull_meV_per_atom": 51, "magnetic_order": "none"}, "notes_on_the_results": {"notes": ["The rest of the states lies in shells that aren't named, such as most elements' outer s, or in no orbital, as between the atoms. At the valence-band top it is so large that the named shells are a poor description. Most metals' empty p shells aren't projected on, so their neighbours' counts and shares take in part of that weight.", "The remaining notes are on the crystal's structure and ground state.", "The crystal's relaxation moved far from the starting structure.", "The crystal's strongest bonds, judged by their lengths, formed chains before its relaxation, and now form a three-dimensional network."]}, "run_times": {"this_property": ["Our DFT code, r²SCAN+rVV10 single point with density of states (9 atoms, 6×6×6 k-mesh, 13×13×13 k-mesh for the density of states): 61 s on 16 vCPUs (Intel Xeon)."]}}